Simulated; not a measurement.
{"formula": "RbAgS", "space_group": "Cmcm", "property": "relaxed structure and formation energy", "method": {"name": "r²SCAN+rVV10", "program": "dft"}, "notes": ["A learned potential took the relaxation's first steps, and DFT finished it. No distortion of lower symmetry was looked for, except any that an order of spins or orbitals brings, so the crystal may be unstable against one.", "The hull is built from a list of measured and predicted phases of these elements, in the same method. Most of those were relaxed by a learned potential and then loosely by DFT, which in a few left the potential's cell as it was.", "In our tests the cohesive energies of 22 transition metals missed by 0.4 eV per atom on average, and a compound carries its elements' errors in proportion.", "The formation energy is relative to bcc Rb, fcc Ag and orthorhombic S₈.", "r²SCAN+rVV10 puts Cu's and Ag's filled d levels too high, so such a compound's gap is typically 0.6 to 1.1 eV too narrow, and can close."], "structure": {"cell": {"a": 6.591, "b": 8.298, "c": 6.242}, "sites": [["Rb", "4c", 0, 0.3744, 0.25], ["Ag", "4a", 0, 0, 0], ["S", "4c", 0, 0.7858, 0.25]], "relaxed_in": "r²SCAN+rVV10", "before_relaxation": {"source": "a calculated one from the Open Quantum Materials Database", "space_group": "Cmcm", "cell": {"a": 6.785, "b": 8.572, "c": 6.431}, "sites": [["Rb", "4c", 0, 0.3681, 0.25], ["Ag", "4a", 0, 0, 0], ["S", "4c", 0, 0.7948, 0.25]]}}, "values": {"formation_energy_eV_per_atom": -0.782, "energy_above_hull_meV_per_atom": 0, "cohesive_energy_eV_per_atom": 3.14, "band_gap_eV": 2.37, "gap_is_direct": false, "least_direct_gap_eV": 2.75, "density_g_per_cm3": 4.39, "volume_Å3_per_atom": 28.45, "magnetic_order": "none", "dimensions_of_bonding": 3, "is_polar": false, "nearest_neighbours_Å": {"Ag–S": 2.36, "Rb–S": 3.38}, "neighbours": {"Rb": "5 S (2 at 3.38, 2 at 3.39 and 1 at 3.41 Å) [RbS₅ square pyramid]", "Ag": "2 S at 2.36 Å (180° apart) and 2 Ag at 3.12 Å", "S": "2 Ag at 2.36 Å (83° apart) and 5 Rb (2 at 3.38, 2 at 3.39 and 1 at 3.41 Å) [distorted SAg₂Rb₅ pentagonal bipyramid]"}, "shortest_distances_of_other_pairs_Å": {"Rb–Ag": 3.48, "Rb–Rb": 3.75}, "lowest_mixture_of_other_formulas": [{"formula": "Rb2Ag4S3", "space_group": "C2/m", "share_of_atoms": 0.6, "formation_energy_eV_per_atom": -0.6, "structure_is_from": "the Materials Project"}, {"formula": "Rb3AgS2", "space_group": "R-3c", "share_of_atoms": 0.4, "formation_energy_eV_per_atom": -1.028, "structure_is_by_analogy": true}], "energy_above_that_mixture_meV_per_atom": -10}, "notes_on_the_results": {"notes": ["An estimate puts this formula's other structure higher. It rests on a stored DFT result in the DFT code's r²SCAN, shifted by a fit to the scale of the DFT code's r²SCAN+rVV10. Only the shift depends on a structure that a learned potential relaxed. The nearest is in space group Pnma, and is estimated to lie about 15 meV per atom higher.", "The relaxed crystal is itself among the listed phases, one built by analogy with a form of RbAuS.", "No moments survive from a start with parallel spins.", "The band gap is indirect, from the zone-boundary point k = (0, 1, 0) to a point near k = (0, 0.12, 0). The least direct gap lies at a point near k = (0, 0.17, 0). Here k is in the reciprocal axes of the conventional cell."], "on_the_method": {"known_error": "On compounds with a large volume per atom in our tests, it missed measured formation enthalpies by 0.06 eV per atom and volumes by 1.7% on average. Its competing phases and elements may have used any of our builds. Put on one zero, their energies agreed within 0.13 meV per atom in nine of ten, but about one magnetic run in fifty ended in another state."}}, "run_times": {"relaxation_and_ground_state": ["The learned potential PET-MAD, first guess at the structure, which DFT may not use (6 atoms): 17 s on 4 vCPUs (AMD EPYC).", "r²SCAN+rVV10 single point, 2 runs (6 atoms): 7 s (60 k-points, spin-polarised) and 9 s (216 k-points) on 4 vCPUs (AMD EPYC).", "r²SCAN+rVV10 relaxation (6 atoms, 60 k-points, 5 steps): 11 s on 4 vCPUs (AMD EPYC).", "r²SCAN+rVV10 single point with band energies, 3 runs (6 atoms, 60 k-points): from 7 s (bands at 15 k-points) to 11 s (bands at 79 k-points) on 4 vCPUs, summing to 25 s.", "Together these used 4.6 vCPU-minutes."]}}